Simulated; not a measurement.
{"formula": "NaZnF3", "space_group": "Pnma", "property": "lattice thermal conductivity", "of": {"temperature_K": 300}, "method": {"name": "the phonons' Boltzmann equation with three-phonon, four-phonon and isotope scattering, and wave-like tunnelling between branches, on forces from r²SCAN", "program": "The DFT code, phono3py 4.13 and FourPhonon 1.3, with our own scripts for the force constants", "known_error": "In our test of r²SCAN near 300 K on 7 crystals with such strongly damped phonons, it was typically a factor of 1.4 from the measured value, and mostly too low."}, "notes": ["The conductivity is a mean over directions, for the perfect lattice as it is at 0 K, whether or not that survives to this temperature.", "The force constants were fitted to the forces in 70 randomly displaced supercells, with Born charges found by perturbation theory with r²SCAN.", "The strongest bonds set the cubic forces' share, which says little of a loosely held atom.", "The carriers' medians are weighted by the heat that each mode carries, and that of the free path needn't be the product of the other two. These medians follow whichever modes still carry the heat, so more scattering can raise them.", "Branches are counted from the lowest at each wavevector.", "The phonons' mesh has 315 wavevectors, and a listed mode's share of the heat is that of all its equivalent wavevectors together. The modes nearest Γ also stand for the longer waves that the mesh misses, so their shares, and those of the lowest frequencies, depend on the mesh. The four-phonon rates are sampled at random, so the lifetime and share of a mode that is scattered mostly that way can be far off.", "Tunnelling between branches is in the conductivity, and is left out of the shares of the heat and of the medians.", "An element's sites are numbered in the order in which the structure lists them.", "Wavevectors q are in the reciprocal axes of the conventional cell.", "The remaining notes are on the crystal's structure and ground state.", "The gap of a halide in r²SCAN is typically 25 to 35% too narrow, by our tests."], "caution": "Some of these results are doubtful; see the notes after them.", "values": {"conductivity_W_per_m_K": 2.3, "conductivity_by_axis_W_per_m_K": {"a": 2.2, "b": 2.5, "c": 2.3}, "isotopically_pure_conductivity_W_per_m_K": 2.4, "conductivity_in_100_nm_grains_W_per_m_K": 2.1, "conductivity_by_axis_within_one_100_nm_grain_W_per_m_K": {"a": 2.0, "b": 2.2, "c": 2.1}, "frequency_below_which_heat_is_carried_in_100_nm_grains_cm-1": {"50%": 69, "90%": 330}, "percent_of_heat_by_the_lowest_three_branches_in_100_nm_grains": 57, "lattice_thermal_diffusivity_mm2_per_s": 0.74, "isochoric_heat_capacity_MJ_per_m3_K": 3.17, "heat_carriers": {"median_free_path_nm": 7.3, "median_speed_km_per_s": 2.6, "median_lifetime_ps": 2.9, "percent_of_heat_capacity_that_carries_half_the_heat": 0.83}, "frequency_below_which_heat_is_carried_cm-1": {"50%": 61, "90%": 318}, "percent_of_heat_by_frequency_cm-1": {"0 to 50": 40, "50 to 100": 28, "100 to 150": 7, "150 to 200": 7, "200 to 250": 4, "250 to 300": 3, "300 to 350": 5, "350 to 400": 6, "over 400": 1}, "percent_of_heat_by_branch": {"1": 25, "2": 19, "3": 19, "4": 2, "5": 1, "6": 1, "7 to 60": 32}, "modes_that_carry_the_most_heat": [{"branch": 1, "at": "q = (0, 0, 1/9)", "equivalent_wavevectors": 2, "frequency_cm-1": 18, "speed_km_per_s": 2.6, "lifetime_ps": 53, "percent_of_heat": 3.9}, {"branch": 1, "at": "q = (0, 1/5, 0)", "equivalent_wavevectors": 2, "frequency_cm-1": 23, "speed_km_per_s": 2.6, "lifetime_ps": 34, "percent_of_heat": 3.4}, {"branch": 3, "at": "q = (1/7, 0, 0)", "equivalent_wavevectors": 2, "frequency_cm-1": 50, "speed_km_per_s": 5.7, "lifetime_ps": 6.6, "percent_of_heat": 3.1}, {"branch": 3, "at": "q = (0, 1/5, 0)", "equivalent_wavevectors": 2, "frequency_cm-1": 47, "speed_km_per_s": 5.3, "lifetime_ps": 7.0, "percent_of_heat": 3.0}, {"branch": 3, "at": "q = (0, 0, 1/9)", "equivalent_wavevectors": 2, "frequency_cm-1": 36, "speed_km_per_s": 5.0, "lifetime_ps": 10, "percent_of_heat": 2.8}, {"branch": 3, "at": "q = (1/7, 0, 1/9)", "equivalent_wavevectors": 4, "frequency_cm-1": 62, "speed_km_per_s": 5.4, "lifetime_ps": 3.7, "percent_of_heat": 2.5}, {"branch": 3, "at": "q = (1/7, 1/5, 0)", "equivalent_wavevectors": 4, "frequency_cm-1": 66, "speed_km_per_s": 5.1, "lifetime_ps": 3.9, "percent_of_heat": 2.4}, {"branch": 1, "at": "q = (0, 1/5, 1/9)", "equivalent_wavevectors": 4, "frequency_cm-1": 32, "speed_km_per_s": 2.8, "lifetime_ps": 12, "percent_of_heat": 2.2}], "heat_capacity_weighted_anharmonic_linewidth_percent_of_frequency": 6.6, "that_linewidth_without_four_phonon_scattering_percent": 4.3, "cubic_forces_at_classical_thermal_displacements_percent_of_harmonic": 25, "four_phonon_percent_of_heat_carrying_phonons_scattering": 22, "tunnelling_percent_of_conductivity": 34}, "structure": {"cell": {"a": 5.584, "b": 7.719, "c": 5.364}, "sites": [["Na", "4c", 0.0613, 0.25, 0.4821], ["Zn", "4a", 0, 0, 0], ["F", "4c", 0.4606, 0.25, 0.6087], ["F", "8d", 0.1997, 0.5568, 0.6954]], "relaxed_in": "r²SCAN", "starting_structure": "a measured one from the Crystallography Open Database"}, "ground_state": {"method": "r²SCAN", "program": "dft", "energy_above_hull_meV_per_atom": 0, "magnetic_order": "none"}, "notes_on_the_results": {"notes": ["The conductivity would be 23% higher without four-phonon scattering, and unchanged in the relaxation-time approximation.", "Our own correction for the longest sound waves, which phono3py's mesh samples poorly, gives 10% of the conductivity.", "The grains' walls are taken to scatter every phonon. The conductivity in grains includes 0.80 W/(m K) of tunnelling, which was calculated again with the walls' scattering added to the modes' widths. The values by axis within one grain include tunnelling.", "Tunnelling isn't calculated again for the mean values without four-phonon scattering and with one isotope of each element, but is held at 0.80 W/(m K).", "By the fitted force constants, the lowest optical mode at Γ is 72 cm⁻¹, with 47% of its kinetic energy on F (45% on F2), 38% on Zn and 15% on Na; and the lowest mode of the waves that double the cell, at q = (0, 1/2, 0), is 53 cm⁻¹, moving the atoms mostly along c, with 45% of its kinetic energy on Zn, 40% on F (31% on F2) and 15% on Na. A mode can be low because its atoms are heavy, so these shares needn't show which atom is held most loosely.", "At 300 K its phonons are strongly damped. Heat then also shifts their frequencies, which is left out, and can change the value by a third or more.", "A separate calculation of its harmonic spectrum, by frozen waves, found no imaginary mode at its own wavevectors."]}, "run_times": {"this_property": ["Drawing of randomly displaced supercells: 2 s on 4 vCPUs (AMD EPYC).", "r²SCAN single point, 68 runs: from 7 s (60 atoms, 2×2×2 k-mesh) to 19 s (100 atoms, 2×2×2 k-mesh) on 16 vCPUs (AMD EPYC), summing to 13 min.", "r²SCAN single point, 6 runs (60 atoms, 6 k-points): 17 to 20 s each on 4 vCPUs (AMD EPYC), summing to 1.8 min.", "r²SCAN DFPT permittivity and Born charges with their ground state (20 atoms, 36 k-points, further k-points of its own for the field's response): 25 s on 16 vCPUs (AMD EPYC).", "phono3py and FourPhonon, phonon Boltzmann transport with three-phonon scattering and randomly sampled four-phonon processes, after a fit of force constants to given forces (20 atoms, 315 three-phonon q-points): 6.1 min on 16 vCPUs (AMD EPYC).", "Together these used 5.2 vCPU-hours."]}}